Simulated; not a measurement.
{"film": "amorphous Ga₂O₃", "defect": "an oxygen vacancy", "method": "Plane-wave PAW DFT in VASP 6.6.1, with the potentials In_d, Ga_d_GW, Zn, O and H, at 450 eV, in a periodic amorphous cell of about 72 metal atoms, made self-consistent at the one k-point (¼, ¼, ¼). Each run begins with a rough one in PBEsol, which in a charged cell gives a BRMIX warning, as it starts from neutral atoms. Every run is a single point at a structure that r²SCAN relaxed in our DFT code, in a cell that a learned potential had quenched. A defect's structure is a minimum from a search about one site. It needn't be the lowest there, nor its charge the stable one. The cell has one defect for about 100 O, and a uniform background cancels any charge. Its O are matched to the perfect film's by the least movement, which also names any vacant site, and a distance from the defect is from the nearest of that site and its H. The O K edge is the absorption of X-rays by one O's 1s electron, in the dipole approximation, as the mean of three polarisations. The cell is made self-consistent, without spin, with a whole 1s electron or half of one taken from that O and from the cell, in the meta-GGA r²SCAN or LAK. With that density held, the empty levels are found at four special k-points. A line's energy is its level, plus the cost in total energy of the whole hole in the same functional, plus one constant for each method, which puts crystalline ZnO's highest peak at 537.6 eV, the median of seven published spectra, which span 1.1 eV. Lines are Gaussians, 1 eV wide at half height, and there are no vibrations or excitations of a second electron. Everything is for 528 to 548 eV. The edge is where the cross-section first reaches 0.25 Mb, the mean energy is weighted by it, and a peak is a maximum that stands out by 3% of the highest. An initial-state shift is the depth of r²SCAN's 1s level with no hole, less the mean in the perfect cell. For that, the levels of the half of the atoms that lie furthest from the defect are aligned with the perfect cell's. The O is the hydroxyl's, or at a vacancy the one within 4 Å whose level the vacancy changes most, up or down. It's compared with the O at the same site of the perfect film. A film's spectrum would be the mean over all its O. The initial-state shifts aren't corrected for the charged defect's periodic images or background. In, Ga and Zn count as bonded to O within 2.65, 2.35 and 2.5 Å, and to H within 2.45, 2.2 and 2.25, and H to O within 1.3.", "film's_making": "The film is modelled by 8 cubic, periodic and stoichiometric cells of 180 atoms, with no surface and no hydrogen of their own. A learned potential cooled each from a melt, at 10 K/ps from 1,900 to 700 K, at no pressure. r²SCAN relaxed the cells to zero pressure, though a cube keeps a shear stress of about 1 GPa, and aged them: it put a vacancy (neutral, and +2) or a proton at each O, or a hydride beside each metal atom, relaxed, undid that and relaxed again, and kept any form that was over 0.04 eV lower with no O–O or metal–metal bond. A wider search can still find lower ones. A sputtered or ALD film isn't made so, and its structure may differ.", "known_errors": "At three sites in r²SCAN with a whole hole, a 3×3×3 mesh in place of the four k-points changed the cross-section by 1% on average, and moved the edge and peaks by at most 0.1 eV, though a faint peak can come or go. No larger cell was tried, and no second code has repeated a spectrum.", "lab_check": "Six measured peaks of crystalline β-Ga₂O₃, In₂O₃ and Mg(OH)₂ were compared with our nearest ones. On the scale that we had fixed beforehand, from the highest peaks of ZnO and MgO, r²SCAN's with a whole hole were 1.0 eV off on average, or 30% of the peaks' spacing, which misses our bar of 15%. That matched different peaks of MgO, so after seeing the spectra we set the scale here on ZnO alone. On it the miss is 0.5 eV (15%) with a whole hole in either functional, which is no fresh test. Half a hole does as well on the oxides, but gives no separate first peak in the hydroxide. The heights weren't checked, and we found no measured spectrum of a film like these or of a defect.", "series": "O K edges: oxygen vacancies in amorphous Ga₂O₃", "cell": {"name": "cell 6, site 112, from a later search", "atoms_with_no_defect": "Ga72 O108", "side_Å": 12.91, "film's_density_g/cm³": 5.26}, "charge": "+2", "metals_about_the_vacant_site_in_the_perfect_film": "Ga3", "atoms_within_4_Å_of_the_defect_or_described_below,_by_their_numbers_in_this_cell,_xyz_in_Å": "the vacant site: 0.00 0.00 0.00; O 141: 0.67 1.52 0.57; Ga 41: -0.03 0.13 1.76; O 117: -1.90 -0.28 1.12; Ga 7: -0.22 -2.03 -1.37; Ga 22: -2.40 0.44 -0.48; Ga 33: 0.08 2.29 -1.01; O 126: -1.73 -0.85 -1.62; O 73: 0.78 1.24 -2.31; O 91: 1.50 -1.43 -1.81; O 138: 0.08 -1.68 2.22; O 162: -1.73 2.03 -1.10; O 109: 2.12 0.08 2.01; Ga 4: 2.55 1.45 0.88; Ga 10: 2.37 0.30 -2.18; O 119: -0.83 -3.17 -0.06; O 122: -0.51 1.24 3.16; O 104: 3.27 1.02 -0.71; Ga 14: -1.24 -2.90 1.73; O 163: -2.68 2.42 1.45", "about_this_form": ["A wider search in r²SCAN has since found a lower form at this site and charge.", "The film doesn't go back once this defect is undone, so its changes include a lasting rearrangement."], "O": "atom 117", "is": "the most changed O within 4 Å", "neighbours_(and_how_many_O_each_metal_has)": "Ga at 1.83 Å (4 O), Ga at 2.01 Å (5 O), Ga at 2.10 Å (5 O)", "from_the_defect_Å": 2.22, "in_the_perfect_film": "Ga at 1.81 Å (4 O), Ga at 1.86 Å (5 O), Ga at 2.15 Å (5 O)", "moved_from_there_Å": 0.53, "initial-state_shift_in_r²SCAN_eV": 0.33, "of_which_the_change_from_the_perfect_film_eV": 0.88, "absorption_in_the_perfect_film": {"cross-section_in_Mb_at_every_0.5_eV_from_528_eV": {"r²SCAN, whole hole": "0.00 0.00 0.00 0.00 0.00 0.00 0.02 0.06 0.15 0.28 0.52 0.89 1.13 1.03 0.86 0.67 0.50 0.47 0.59 0.78 0.93 0.92 0.77 0.77 0.84 0.79 0.68 0.59 0.46 0.36 0.35 0.36 0.37 0.34 0.33 0.36 0.39 0.39 0.36 0.33 0.32", "r²SCAN, half a hole": "0.00 0.00 0.00 0.00 0.00 0.01 0.03 0.08 0.14 0.23 0.43 0.72 0.95 1.03 1.00 0.79 0.58 0.55 0.65 0.82 0.97 0.95 0.89 0.95 1.03 1.03 0.97 0.81 0.62 0.52 0.49 0.48 0.44 0.41 0.43 0.45 0.46 0.43 0.39 0.36 0.35", "LAK, whole hole": "0.00 0.00 0.00 0.00 0.00 0.00 0.02 0.07 0.16 0.30 0.53 0.88 1.08 0.97 0.81 0.63 0.47 0.48 0.60 0.75 0.88 0.86 0.75 0.78 0.83 0.74 0.63 0.56 0.45 0.37 0.35 0.36 0.36 0.33 0.33 0.35 0.37 0.37 0.34 0.32 0.31"}, "peaks_in_eV_(and_Mb)": {"r²SCAN, whole hole": "534.0 (1.13), 538.2 (0.96), 540.0 (0.84), 546.3 (0.39)", "r²SCAN, half a hole": "534.6 (1.04), 538.1 (0.98), 540.2 (1.04), 545.9 (0.46)", "LAK, whole hole": "534.0 (1.08), 538.2 (0.89), 539.9 (0.83), 546.3 (0.38)"}, "edge_eV": {"r²SCAN, whole hole": 532.4, "r²SCAN, half a hole": 532.55, "LAK, whole hole": 532.35}, "mean_energy_eV": {"r²SCAN, whole hole": 538.88, "r²SCAN, half a hole": 539.27, "LAK, whole hole": 538.87}}, "absorption_with_the_defect": {"cross-section_in_Mb_at_every_0.5_eV_from_528_eV": {"r²SCAN, whole hole": "0.00 0.00 0.00 0.00 0.00 0.00 0.01 0.06 0.17 0.48 0.85 1.06 1.12 1.00 0.82 0.68 0.52 0.41 0.51 0.81 1.07 1.05 0.86 0.72 0.75 0.81 0.71 0.54 0.38 0.31 0.29 0.33 0.36 0.29 0.22 0.23 0.26 0.27 0.26 0.24 0.26", "r²SCAN, half a hole": "0.00 0.00 0.00 0.00 0.00 0.00 0.02 0.08 0.19 0.39 0.63 0.91 1.06 1.08 1.04 0.82 0.55 0.48 0.61 0.83 1.08 1.23 1.14 0.97 0.99 1.07 0.98 0.74 0.54 0.45 0.47 0.51 0.42 0.30 0.28 0.30 0.32 0.30 0.27 0.27 0.30", "LAK, whole hole": "0.00 0.00 0.00 0.00 0.00 0.00 0.02 0.08 0.22 0.55 0.84 0.97 1.03 0.96 0.79 0.65 0.49 0.41 0.52 0.81 1.02 0.96 0.82 0.72 0.74 0.78 0.68 0.52 0.37 0.31 0.31 0.34 0.35 0.28 0.22 0.23 0.25 0.26 0.25 0.24 0.26"}, "peaks_in_eV_(and_Mb)": {"r²SCAN, whole hole": "533.9 (1.13), 538.2 (1.10), 540.4 (0.81), 543.9 (0.36)", "r²SCAN, half a hole": "534.6 (1.08), 538.6 (1.24), 540.5 (1.07), 543.4 (0.51)", "LAK, whole hole": "534.0 (1.03), 538.1 (1.03), 540.4 (0.78), 543.8 (0.36)"}, "edge_eV": {"r²SCAN, whole hole": 532.16, "r²SCAN, half a hole": 532.17, "LAK, whole hole": 532.06}, "mean_energy_eV": {"r²SCAN, whole hole": 538.32, "r²SCAN, half a hole": 538.74, "LAK, whole hole": 538.31}}, "change_from_the_perfect_film_eV": {"edge": {"r²SCAN, whole hole": -0.24, "r²SCAN, half a hole": -0.39, "LAK, whole hole": -0.29}, "mean energy": {"r²SCAN, whole hole": -0.56, "r²SCAN, half a hole": -0.53, "LAK, whole hole": -0.56}}, "run_times": ["r²SCAN ground state, with core levels and field gradients, in VASP, 2 runs (179 to 180 atoms): 596 to 647 s each on 16 vCPUs (AMD EPYC, Intel Xeon).", "r²SCAN single point with a core hole, and its absorption at that density, in VASP, 2 runs (179 to 180 atoms): 1,998 to 2,417 s each on 16 vCPUs (AMD EPYC, Intel Xeon).", "r²SCAN single point with half a core hole, and its absorption at that density, in VASP, 2 runs (179 to 180 atoms): 1,420 to 2,229 s each on 16 vCPUs (Intel Xeon).", "LAK single point with a core hole, and its absorption at that density, in VASP, 2 runs (179 to 180 atoms): 1,650 to 2,191 s each on 16 vCPUs (Intel Xeon).", "LAK ground state, with core levels and field gradients, in VASP, 2 runs (179 to 180 atoms): 567 to 931 s each on 16 vCPUs (AMD EPYC, Intel Xeon)."]}